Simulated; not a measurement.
{"formula": "Na2LiMgH5", "space_group": "Cmc2_1", "property": "orbital make-up of the electronic states", "method": {"name": "r²SCAN, with Löwdin's projections of the states", "program": "our DFT code", "known_error": "In our tests on 61 crystals, our DFT code and VASP agreed within 0.05 eV on a centre and 1 point on a share nine times in ten, but another choice of orbitals often changes a share by 10 to 60% of itself, and typically moves a centre by 0.1 eV, or by 0.3 for an early metal's d and 0.7 for a metal's p."}, "notes": ["Our DFT code projects the states on free atoms' orbitals, made orthogonal by Löwdin's method, and our own script averages over energy, so counts and shares are approximate.", "A shell's centre is the mean energy of the middle 80% of its filled states, over all its element's atoms, and its marks are the means around their 10% and 90% points. Its count includes its share of the bonds, so a formally empty shell has one too.", "Energies are from the valence-band top, and states are counted down to −12 eV. A shell may have gaps between its marks, so its centre is a mean and needn't be a level. Weight in a distant band can pull a mark far out, and the centre too.", "The shares of the highest filled and the lowest empty state are means over any states that are degenerate with them. Those within 0.3 eV can differ, since a flatter band nearby can outweigh that state.", "The remaining notes are on the crystal's structure and ground state.", "The gap in r²SCAN is typically 20 to 30% too narrow, by our tests."], "caution": "Some of these results are doubtful; see the notes after them.", "structure": {"cell": {"a": 3.239, "b": 12.491, "c": 10.392}, "sites": [["Na", "4a", 0, 0.1024, 0], ["Na", "4a", 0, 0.1527, 0.3815], ["Li", "4a", 0, 0.2275, 0.6497], ["Mg", "4a", 0, 0.458, 0.2181], ["H", "4a", 0, 0.0618, 0.6341], ["H", "4a", 0, 0.2774, 0.0182], ["H", "4a", 0, 0.3085, 0.2669], ["H", "4a", 0, 0.3879, 0.6695], ["H", "4a", 0, 0.499, 0.8918]], "relaxed_in": "r²SCAN", "starting_structure": "a calculated one from the Alexandria database"}, "values": {"filled_shells": {"H 1s": {"electrons_per_atom": 1.6, "centre_eV": -1.97, "lower_mark_eV": -4.1, "upper_mark_eV": -0.5}}, "shares_within_0.3_eV_of_the_valence_band_top_percent": {"H 1s": 95, "the rest": 5}, "shares_within_0.3_eV_of_the_conduction_band_bottom_percent": {"H 1s": 4, "the rest": 96}, "shares_of_the_highest_filled_state_percent": {"H 1s": 95, "the rest": 5}, "shares_of_the_lowest_empty_state_percent": {"H 1s": 3, "the rest": 97}}, "ground_state": {"method": "r²SCAN", "program": "our DFT code", "energy_above_hull_meV_per_atom": 58, "magnetic_order": "none"}, "notes_on_the_results": {"notes": ["The rest of the states lies in shells that aren't named, such as most elements' outer s, or in no orbital, as between the atoms. At the conduction-band bottom it is so large that the named shells are a poor description. Most metals' empty p shells aren't projected on, so their neighbours' counts and shares take in part of that weight."]}, "run_times": {"this_property": ["Our DFT code, r²SCAN single point with density of states (18 atoms, 192 k-points, 1,944-point k-mesh for the density of states): 48 s on 16 vCPUs (Intel Xeon)."]}}